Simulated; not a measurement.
{"formula": "CaMgSi2O6", "space_group": "C2/c", "property": "relaxed structure and ground state", "method": {"name": "r²SCAN+D3", "program": "dft", "in_general": "The crystal is relaxed with density functional theory in a plane-wave PAW code, using r²SCAN+D3, with spin. That is r²SCAN, a meta-GGA functional, with the D3(BJ) correction for dispersion forces. DFT starts from a learned potential's guess (PET-MAD or PET-OMat) where that lies near the starting structure, and from the starting structure too where the guess goes far. A few collinear magnetic orders are tried wherever a moment survives, and the relaxation keeps the starting symmetry unless such an order lowers it. All this is at 0 K, for perfectly ordered crystals, without zero-point energy, spin–orbit coupling or a Hubbard U. D3 adds an attraction between pairs of atoms, whose strength goes by their elements and their numbers of neighbours. It is used with Becke–Johnson damping and without its three-body term. D4 has one, but its pair terms differ too, since they depend on charges and have other fitted numbers. In the binding between layers, chains or molecules, that difference outweighed the triples in about half of 38 crystals that we compared. For some elements the pairs' strength can change abruptly with the number of neighbours, which put steps of up to 75 meV per atom in the energies of their measured crystals as we scaled the cells. Such steps turned up with Cr, Mn, Fe, Co, Ni, Ge, Mo, Tc, Ru, Pd, In, Sn, W, Re, Tl and Pb, though seldom with some of them."}, "values": {"volume_Å3_per_atom": 10.84, "density_g_per_cm3": 3.32, "formation_energy_eV_per_atom": -3.241, "band_gap_eV": 6.05, "least_direct_gap_eV": 6.05, "magnetic_order": "none"}, "structure": {"cell": {"a": 9.718, "b": 8.859, "c": 5.236, "beta": 105.78}, "sites": [["Ca", "4e", 0, 0.1983, 0.25], ["Mg", "4e", 0, 0.5908, 0.25], ["Si", "8f", 0.2136, 0.094, 0.7699], ["O", "8f", 0.1154, 0.412, 0.1424], ["O", "8f", 0.1386, 0.2516, 0.679], ["O", "8f", 0.1488, 0.0188, 0.0051]], "relaxed_in": "r²SCAN+D3", "starting_structure": "a measured one from the Crystallography Open Database", "before_relaxation": {"space_group": "C2/c", "cell": {"a": 9.74, "b": 8.917, "c": 5.25, "beta": 105.87}, "sites": [["Ca", "4e", 0, 0.1985, 0.25], ["Mg", "4e", 0, 0.5919, 0.25], ["Si", "8f", 0.2138, 0.0932, 0.7706], ["O", "8f", 0.1155, 0.4131, 0.1419], ["O", "8f", 0.1391, 0.2502, 0.6822], ["O", "8f", 0.1493, 0.0174, 0.0046]]}}, "measured": ["Measured at an unlisted temperature: a = 9.740 Å, b = 8.917 Å, c = 5.250 Å and β = 105.87° (Thompson and Downs, American Mineralogist, 2007; COD 1000007). The relaxed volume is 1.1% smaller. In the measured cell, the relaxed fractional coordinates put every atom within 0.02 Å of its measured place."], "notes_on_the_results": {"notes": ["Relaxed CaMgSi₂O₆: space group C2/c, 20 atoms in the primitive cell, 10.84 Å³ per atom, 3.32 g/cm³", "Neighbours: Ca has 8 O at 2.33 to 2.70 Å. Mg has 6 O (2 at 2.04, 2 at 2.06 and 2 at 2.10 Å) [MgO₆ octahedron, angles 82 to 94°]. Si has 4 O at 1.59 to 1.69 Å [SiO₄ tetrahedron, angles 104 to 118°]. O1 has 1 Si at 1.60 Å, 2 Mg at 2.06 and 2.10 Å and 1 Ca at 2.35 Å. O2 has 1 Si at 1.59 Å, 1 Mg at 2.04 Å and 1 Ca at 2.33 Å. O3 has 2 Si at 1.67 and 1.69 Å (135° apart) and 2 Ca at 2.55 and 2.70 Å. The shortest Mg–Mg distance is 3.07 Å, Ca–Si 3.08 Å, Si–Si 3.10 Å, Mg–Si 3.20 Å and Ca–Mg 3.22 Å.", "Formation energy: −3.241 eV per atom, from fcc Ca (space group Fm-3m), hcp Mg (space group P6_3/mmc), Si (space group Fd-3m) and O₂ molecules.", "Magnetism: no moments survive from a start with parallel spins.", "Band gap (r²SCAN+D3): 6.05 eV, direct, at Γ."]}, "run_times": {"this_calculation": ["r²SCAN+D3 single point (20 atoms, 45 k-points, spin-polarised): 43 s on 4 vCPUs (Intel Xeon).", "r²SCAN+D3 single point (20 atoms, 168 k-points): 4 s on 16 vCPUs (AMD EPYC).", "r²SCAN+D3 relaxation (20 atoms, 45 k-points, 9 steps): 24 s on 16 vCPUs (AMD EPYC).", "r²SCAN+D3 single point with band energies (20 atoms, 45 k-points, bands at 105 k-points): 6 s on 16 vCPUs (AMD EPYC).", "r²SCAN+D3 single point with band energies (20 atoms, 45 k-points, bands at 6 k-points): 8 s on 4 vCPUs (AMD EPYC).", "s-dftd3, D3 dispersion energies at several volumes (20 atoms): 1 s on 4 vCPUs (AMD EPYC).", "Together these used 13 vCPU-minutes."]}}